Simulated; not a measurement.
{"formula": "Rb2ThSnTe4", "space_group": "P2/m", "property": "electric field gradients and quadrupole couplings", "method": {"name": "r²SCAN+rVV10", "program": "dft", "known_error": "In our tests on 74 crystals, 83 quadrupole couplings of various elements lay typically 10% from the measured ones, and within 25% four times in five, though small ones can be far off."}, "notes": ["The gradients are for atoms at rest. Vzz is the tensor's principal value of largest size. A coupling is the size of eQVzz/h, for the isotope's tabulated quadrupole moment Q (Stone, IAEA, INDC(NDS)-0833, 2021). A site's number counts its element's sites in the structure's order.", "Spin–orbit coupling is left out, which can move the gradients at and beside Th, Sn and Te. In our tests it moved some heavy elements' by next to nothing, and Bi's in Bi₂Se₃ by over half.", "We haven't compared a gradient at Th with measurement, so the known error doesn't cover it.", "The remaining notes are on the crystal's structure and ground state.", "Without spin–orbit coupling, a narrow gap in r²SCAN+rVV10 of a compound of Sb, Te, Hg or Tl can be too wide as well as too narrow."], "structure": {"cell": {"a": 8.081, "b": 4.626, "c": 8.73, "beta": 107.28}, "sites": [["Rb", "1a", 0, 0, 0], ["Rb", "1e", 0.5, 0.5, 0], ["Th", "1f", 0, 0.5, 0.5], ["Sn", "1g", 0.5, 0, 0.5], ["Te", "2m", 0.231, 0, 0.7045], ["Te", "2n", 0.257, 0.5, 0.2965]], "relaxed_in": "r²SCAN+rVV10", "starting_structure": "a calculated one from the Alexandria database"}, "values": {"sites": {"Rb1": {"Vzz_1e21_V_per_m2": -3.07, "asymmetry": 0.2, "Vzz_axis": "at 50° to its shortest bond (to Te)", "isotope": "87Rb", "quadrupole_coupling_size_MHz": 9.92, "highest_NQR_line_MHz": 4.99}, "Rb2": {"Vzz_1e21_V_per_m2": -2.69, "asymmetry": 0.39, "Vzz_axis": "at 51° to its shortest bond (to Te)", "isotope": "87Rb", "quadrupole_coupling_size_MHz": 8.67, "highest_NQR_line_MHz": 4.45}, "Th": {"Vzz_1e21_V_per_m2": -13.7, "asymmetry": 0.63, "isotope": "229Th", "quadrupole_coupling_size_MHz": 1032, "highest_NQR_line_MHz": 290}, "Sn": {"Vzz_1e21_V_per_m2": 3.48, "asymmetry": 0.01}, "Te1": {"Vzz_1e21_V_per_m2": 8.92, "asymmetry": 0.16}, "Te2": {"Vzz_1e21_V_per_m2": -14.0, "asymmetry": 0.02}}}, "ground_state": {"method": "r²SCAN+rVV10", "program": "dft", "energy_above_hull_meV_per_atom": 6, "magnetic_order": "none"}, "run_times": {"this_property": ["r²SCAN+rVV10 single point with electric field gradients (8 atoms, 120 k-points): 40 s on 4 vCPUs (Intel Xeon)."]}}